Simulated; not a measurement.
{"formula": "TlGaTe2", "space_group": "I4/mcm", "property": "relaxed structure and ground state", "method": {"name": "revPBE", "program": "dft", "in_general": "The crystal is relaxed with density functional theory in a plane-wave PAW code, using revPBE, a GGA functional, with spin. DFT starts from a learned potential's guess (PET-MAD or PET-OMat) where that lies near the starting structure, and from the starting structure too where the guess goes far. A few collinear magnetic orders are tried wherever a moment survives, and the relaxation keeps the starting symmetry unless such an order lowers it. All this is at 0 K, for perfectly ordered crystals, without zero-point energy, spin–orbit coupling, a Hubbard U or long-range dispersion forces.", "caveats": ["Spin–orbit coupling, which is left out, may narrow or close this gap. In our tests on 202 insulators with thallium, pooled over methods from PBE and r²SCAN to hybrids and G₀W₀, it took 0.15 eV off the gap in the median, and up to 1.0."]}, "values": {"volume_Å3_per_atom": 34.28, "density_g_per_cm3": 6.41, "formation_energy_eV_per_atom": -0.391, "band_gap_eV": 0.76, "least_direct_gap_eV": 0.76, "magnetic_order": "none"}, "structure": {"cell": {"a": 8.838, "c": 7.022}, "sites": [["Tl", "4a", 0, 0, 0.25], ["Ga", "4b", 0, 0.5, 0.25], ["Te", "8h", 0.1639, 0.6639, 0]], "relaxed_in": "revPBE", "starting_structure": "a measured one from the Crystallography Open Database", "before_relaxation": {"space_group": "I4/mcm", "cell": {"a": 8.429, "c": 6.865}, "sites": [["Tl", "4a", 0, 0, 0.25], ["Ga", "4b", 0, 0.5, 0.25], ["Te", "8h", 0.17, 0.67, 0]]}}, "measured": ["Measured at an unlisted temperature: a = 8.429 Å and c = 6.865 Å (Müller et al., Zeitschrift für anorganische und allgemeine Chemie 398, 207, 1973; COD 1527851). The relaxed volume is 12.4% larger. In the measured cell, the relaxed fractional coordinates put every atom within 0.08 Å of its measured place."], "notes_on_the_results": {"notes": ["Relaxed TlGaTe₂: space group I4/mcm, 8 atoms in the primitive cell, 34.28 Å³ per atom, 6.41 g/cm³", "Neighbours: Tl has 2 Tl at 3.51 Å (180° apart). Ga has 4 Te at 2.70 Å [GaTe₄ tetrahedron, angles 99 to 115°]. Te has 2 Ga at 2.70 Å (81° apart). The shortest Ga–Ga distance is 3.51 Å.", "The strongest bonds, judged by their lengths, form chains, and the shortest contact between those is Tl–Te at 3.74 Å.", "Formation energy: −0.391 eV per atom, from hcp Tl (space group P6_3/mmc), α-Ga (space group Cmce) and trigonal Te (space group P3_121).", "Magnetism: no moments survive from a start with parallel spins.", "Band gap (revPBE): 0.76 eV, direct, at the zone-boundary point k = (1, 0, 0). Spin–orbit coupling, which is left out, may narrow or close this gap. In our tests on 202 insulators with thallium, pooled over methods from PBE and r²SCAN to hybrids and G₀W₀, it took 0.15 eV off the gap in the median, and up to 1.0. Here k is in the reciprocal axes of the conventional cell."]}, "run_times": {"this_calculation": ["revPBE single point (8 atoms, 32 k-points, spin-polarised): 5 s on 4 vCPUs (AMD EPYC).", "revPBE relaxation, 2 runs (8 atoms): 9 s (96 k-points, 6 steps) and 11 s (192 k-points, 4 steps) on 4 vCPUs (AMD EPYC).", "revPBE single point with band energies, 3 runs (8 atoms, 96 k-points): from 5 s (bands at 8 k-points) to 8 s (bands at 59 k-points) on 4 vCPUs (AMD EPYC), summing to 18 s.", "Together these used 2.9 vCPU-minutes."]}}